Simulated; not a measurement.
{"title": "Br moving from its neighbour to (*Ge)₂(*SiBr)GeBr, on bare Si₀.₅Ge₀.₅(100), with buckled dimers (p(2×2)) (after 1 Br₂)", "sort": "transfer of an end group", "process": "chemical etching, by neutral molecules or atoms in a vacuum, with no ions, light or solvent", "equation": "(*Ge)₂(*SiBr)GeBr → (*Ge)₂GeBr₂ + *Si", "notation": "A star marks an atom that is bound to the rest of the solid, a dot a dangling bond, and (g) one molecule or atom in the gas.", "surface": "bare Si₀.₅Ge₀.₅(100), with buckled dimers (p(2×2)). The surface had already been through *Ge + *Si + Br₂(g) → *Ge–Br + *Si–Br. Each earlier step gave the lowest such product that a search found, whatever its barrier.", "series": [{"series": "A surface atom takes a neighbour's end group (the earlier steps: 1 × Br₂; the group that moves: Br)", "what_changes": "the surface and its site", "here": "bare Si₀.₅Ge₀.₅(100), with buckled dimers (p(2×2)); Ge"}, {"series": "A surface atom takes a neighbour's end group (the surface: bare Si₀.₅Ge₀.₅(100), with buckled dimers (p(2×2)); the earlier steps: 1 × X₂; the group that moves: X; the atom: Ge)", "what_changes": "the halogen X", "here": "Br"}], "method": {"slab": "The slab was cut from the bulk crystal, with 7 atomic layers and an H-capped back. The lowest 2 layers and their H are held. For this record DFT relaxed all but the 32 held atoms of the slab's 74 (Ge₂₈Si₂₈H₁₆Br₂), in a periodic cell of 11.07 by 11.07 Å at 90° (1.22 nm²) that is 25 Å high.", "dft": "Plane-wave PAW DFT in our DFT code, with a cutoff of 510 eV (around which the plane waves fade out), a 2×2 mesh of k-points shifted from Γ by 0.5 and 0.5 of a step, Gaussian smearing of 0.01 eV and a dipole correction. Structures were converged on r²SCAN+rVV10's own forces, to 0.03 eV/Å unless a doubt says otherwise, by our optimiser, in which a learned potential only chooses the next point. Each energy is then a single point with a search for lower electronic states, magnetic ones included. The values in HSE06-D3(BJ), rev-vdW-DF2 and RPBE are such single points on r²SCAN+rVV10's structures, and not those methods' own minima or saddles. RPBE has no dispersion term, so can put a state that dispersion binds, as it does a large adsorbed molecule, far too high. VASP 6.6.1 repeated r²SCAN+rVV10's single points, with its own PAW datasets and a cutoff of 600 eV.", "search": "Paths were searched with the potential PET-MAD (PET-MAD-S 1.6, learned from r²SCAN without spin), with D3(BJ) added. From 2 choices of reacting atoms it relaxed 123 poses with the bonds half made, tried to climb from 7 of them to saddles, and drove the bonds from 26 other starts, and found 2 paths, repeats included. The choices were of these sorts: from the bonded neighbour; from the neighbour, from which it parts. 2 of the lowest paths were then tried in DFT. The record gives the lowest, preferring those without side reactions. Each saddle has a negative curvature in DFT, and was followed down on both sides. A lower path, or another reaction altogether, may exist. Beside those counts, a second search from 24 new starts, with another learned potential, offered DFT no further path. The lowest product was also sought by a second search, from new starts.", "zero_point_terms": "They are harmonic, from the vibrations of 9 atoms at and around the reacting bonds, with all the others held.", "warnings": "The optimiser's points go through the program's interface for dynamics, which can warn of a trajectory's energy whenever the search jumps to an unrelated structure. A real change of electronic state at a given structure shows against its single point, and is then listed as a doubt."}, "known_errors": ["Against seven measured activation energies of eliminations from silanes, halodisilanes and germanes in the gas, r²SCAN+rVV10 with zero-point terms was off by 0.18 eV on average (8%), and missed our mark on the changes between like reactions (0.28 eV off, or about 100% of their mean size). On those molecules ωB97M-V (7%) and CCSD(T) (5%) met our marks. Taking SiF₂, SiCl₂, GeCl₂ or GeBr₂ out of a whole dimer on a perfect (100) terrace needed about twice the energy that their measured desorption temperatures imply (2.1 eV or 93% more, for an assumed prefactor of 10¹⁴ per second), which missed our mark, so a real face probably loses them by another route.", "In a random 44 steps with a whole barrier, a harder search from another seed moved that by a mean 0.04 eV (3%), and lowered no highest saddle by over 0.05 eV, but in two it found only a barrier 0.3 or 0.5 eV (5 or 48%) higher. Of eight with a partial or stray path, it lowered one by 1.05 eV (75% of those barriers' mean). Of 11 with no barrier, it gave a saddle in one. ", "Energies are electronic ones, extrapolated to no smearing, with no zero-point, thermal or entropy terms and no spin–orbit coupling. They hold for this slab and coverage, and the slab's size wasn't varied for this case.", "A surface that earlier steps prepared may not be in its lowest form. "], "doubts": ["The alloy is one random arrangement, with each layer half Ge and every dimer Si–Ge, whereas Ge gathers at a real face.", "Some of these results are doubtful; see the notes after them."], "reacting_bonds": {"mechanism_searched": "The reacting Ge atom takes Br from the Si atom to which it's bonded. The bond between the two is free to part or stay.", "site_and_mechanism": "from the bonded neighbour", "bonds_to_form": ["Ge52–Br74"], "bonds_to_break": ["Si49–Br74"], "bonds_free_to_break_or_stay": ["Ge52–Si49"]}, "outcome": "One saddle was found on the path. The reacting atom loses a halogen on the way, so the path doesn't end in the named product.", "values": [{"quantity": "barrier, for a later part of the step, with further reactions", "definition": "The energy of the saddle less that of the surface before the step. It isn't that of the equation as written, since other bonds have changed too (in the saddle, Ge52–Br73 parted or parting).", "eV": {"r²SCAN+rVV10": 0.51, "HSE06-D3(BJ)": 0.58, "rev-vdW-DF2": 0.41, "RPBE": 0.51, "r²SCAN+rVV10 in VASP": 0.51}, "agreement": "The slab's 3 methods with dispersion span 0.17 eV, or 33% of r²SCAN+rVV10's value.", "zero_point_term_to_add_eV": {"r²SCAN+rVV10": -0.01}}, {"quantity": "reverse barrier, for a part of the step, with further reactions", "definition": "The energy of the saddle less that of the path's end. It isn't that of the equation as written, since other bonds have changed too (in the saddle, Ge52–Br73 parted or parting; in the path's end, Ge52–Br73 parted).", "eV": {"r²SCAN+rVV10": 0.18, "HSE06-D3(BJ)": 0.23, "rev-vdW-DF2": 0.13, "RPBE": 0.19, "r²SCAN+rVV10 in VASP": 0.18}, "agreement": "The slab's 3 methods with dispersion span 0.10 eV, or 56% of r²SCAN+rVV10's value.", "zero_point_term_to_add_eV": {"r²SCAN+rVV10": -0.01}}, {"quantity": "reaction energy, with further reactions", "definition": "The energy of the path's end less that of the surface before the step. It's negative where the step releases energy. The product is the minimum in which this path ends, and may not be the lowest. It isn't that of the equation as written, since other bonds have changed too (in the path's end, Ge52–Br73 parted).", "eV": {"r²SCAN+rVV10": 0.33, "HSE06-D3(BJ)": 0.35, "rev-vdW-DF2": 0.28, "RPBE": 0.32, "r²SCAN+rVV10 in VASP": 0.33}, "agreement": "The slab's 3 methods with dispersion agree on the sign, and span 0.07 eV, or 21% of r²SCAN+rVV10's value. RPBE, without dispersion, has the same sign as r²SCAN+rVV10.", "zero_point_term_to_add_eV": {"r²SCAN+rVV10": -0.01}}, {"quantity": "reaction energy to the lowest product found", "definition": "The same equation's energy, to the lowest product of a separate search over sites and conformers, which a learned potential proposed and DFT relaxed. No path to that product was calculated. This case's series take this value. Its route or site: from the neighbour, from which it parts. In it Si49 is bonded to Si42, Ge41 and Ge36; Ge52 is bonded to Br74, Br73, Ge44 and Ge45; Br74 is bonded to Ge52. The lowest product also has Si49–Ge52 parted, which its energy includes.", "eV": {"r²SCAN+rVV10": 2.5, "HSE06-D3(BJ)": 2.51, "rev-vdW-DF2": 2.17, "RPBE": 2.41, "r²SCAN+rVV10 in VASP": 2.51}, "agreement": "The slab's 3 methods with dispersion agree on the sign, and span 0.34 eV, or 14% of r²SCAN+rVV10's value. RPBE, without dispersion, has the same sign as r²SCAN+rVV10."}], "notes": ["No rate is given, since the barrier or the vibrations that were calculated don't support one.", "HSE06-D3(BJ)'s values are less sure, since the program warned of the surface before the step, the saddle and the path's end (dispersion reference change)."], "states": {"about": "All of these are r²SCAN+rVV10's, unless a key names another method. An atom's number is its place in the cell, and a bonded neighbour is any atom within about 1.3 times the sum of the covalent radii, which at a saddle can be a mere contact. Energies count from the surface before the step, with any arriving gas far away. An imaginary wavenumber is from DFT's curvature along a direction that the optimiser's model gave, so its size is a lower limit. Bader's charges are left out where their basins were doubtful, and on a slab with covalent bonds between like atoms, where their signs can mislead. Löwdin's are on another scale, and are too positive by the electrons that their orbitals miss, as their mean shows. A slab's gap and edges are those of the whole thin slab at its k-points, surface states and underside included, so they aren't the material's own. Those points omit Γ, so they can overstate even the slab's gap, and serve only to compare states. The dipole is the whole cell's, and is positive where its positive end is on top.", "in_order": [{"state": "the surface before the step", "is": "a minimum", "energy_eV": 0.0, "lengths_Å": {"Ge52–Br74": 3.83, "Si49–Br74": 2.24, "Ge52–Si49": 2.47}, "bonded_neighbours_Å": {"Si49": "Br74 2.24, Si42 2.37, Ge41 2.41, Ge52 2.47", "Ge52": "Br73 2.33, Ge44 2.45, Ge45 2.46, Si49 2.47", "Br74": "Si49 2.24"}, "loewdin_charges_e": {"Si49": 0.32, "Ge52": 0.23, "Br74": -0.16, "mean of all atoms": 0.04}, "gap_eV": {"r²SCAN+rVV10": 0.67, "HSE06-D3(BJ)": 1.05}, "band_edges_from_the_vacuum_eV": {"r²SCAN+rVV10": {"highest_filled": -5.63, "lowest_empty": -4.96}, "HSE06-D3(BJ)": {"highest_filled": -5.82, "lowest_empty": -4.77}}, "dipole_e_Å": -0.43}, {"state": "the path's start", "is": "a minimum", "energy_eV": -0.01, "lengths_Å": {"Ge52–Br74": 3.81, "Si49–Br74": 2.24, "Ge52–Si49": 2.46}, "other_bonds_since_the_reactants": "Si55–Br73 formed, and Ge52–Br73 parted"}, {"state": "the saddle", "is": "a saddle", "energy_eV": 0.51, "lengths_Å": {"Ge52–Br74": 2.44, "Si49–Br74": 2.94, "Ge52–Si49": 2.37}, "angles_deg": {"Si49–Br74–Ge52": 51, "Si49–Ge52–Br74": 75}, "imaginary_wavenumber_per_cm": 67, "bonded_neighbours_Å": {"Si49": "Si42 2.33, Ge52 2.37, Ge41 2.37", "Ge52": "Si49 2.37, Ge44 2.44, Ge45 2.44, Br74 2.44", "Br74": "Ge52 2.44"}, "loewdin_charges_e": {"Si49": 0.27, "Ge52": 0.23, "Br74": -0.15, "mean of all atoms": 0.04}, "gap_eV": {"r²SCAN+rVV10": 0.73, "HSE06-D3(BJ)": 1.03}, "dipole_e_Å": -0.42, "other_bonds_since_the_reactants": "Si55–Br73 formed, and Ge52–Br73 parted"}, {"state": "the path's end", "is": "a minimum", "energy_eV": 0.33, "lengths_Å": {"Ge52–Br74": 2.33, "Si49–Br74": 3.85, "Ge52–Si49": 2.43}, "bonded_neighbours_Å": {"Si49": "Si42 2.32, Ge41 2.35, Ge52 2.43", "Ge52": "Br74 2.33, Si49 2.43, Ge44 2.45, Ge45 2.46", "Br74": "Ge52 2.33"}, "loewdin_charges_e": {"Si49": 0.25, "Ge52": 0.25, "Br74": -0.18, "mean of all atoms": 0.04}, "gap_eV": {"r²SCAN+rVV10": 0.57, "HSE06-D3(BJ)": 0.88}, "dipole_e_Å": -0.49, "other_bonds_since_the_reactants": "Si55–Br73 formed, and Ge52–Br73 parted"}]}, "structures": {"about": "Positions in Å of the reacting groups and the atoms that hold them, with the vacuum along +z. The minima and saddles are r²SCAN+rVV10's. The slab is periodic in its plane, so two bonded atoms may be printed a cell apart.", "the path's start": "Ge41 4.09 4.03 13.99; Si42 7.02 6.96 13.87; Ge44 6.84 1.33 13.94; Ge45 9.73 4.25 13.82; Si49 5.92 5.20 15.01; Ge52 7.63 3.46 14.70; Br74 5.67 5.57 17.20", "the saddle": "Ge41 4.03 3.96 13.97; Si42 7.08 7.00 13.85; Ge44 6.83 1.33 13.94; Ge45 9.75 4.28 13.82; Si49 6.03 5.06 14.62; Ge52 7.71 3.42 14.85; Br74 7.20 4.09 17.13", "the path's end": "Ge41 4.01 3.98 13.99; Si42 7.04 6.96 13.83; Ge44 6.89 1.37 13.96; Ge45 9.71 4.25 13.82; Si49 6.03 5.03 14.60; Ge52 7.77 3.38 15.05; Br74 8.04 3.26 17.36"}, "notes_on_the_results": {"doubts": ["The program warned of the lowest product in HSE06-D3(BJ) (dispersion reference change).", "By the path's start, Si55–Br73 formed, and Ge52–Br73 parted too. The equation doesn't show that, and the energies include it.", "By the path's start Br73 has already moved by over 1 Å, with Si55–Br73 formed, and Ge52–Br73 parted. No saddle was located for that, and one may lie higher."]}, "run_times": ["search for the lowest product with the learned potential PET-MAD and D3(BJ), 2 runs (74 atoms): 140 to 165 s each on 16 vCPUs (AMD EPYC).", "r²SCAN+rVV10 relaxation in our DFT code, with the learned potential PET-MAD choosing the steps, 7 runs (72 to 74 atoms): 48 to 133 s each on 16 vCPUs (AMD EPYC 9755, AMD EPYC 9R45, Intel Xeon, Intel Xeon 6975P-C).", "r²SCAN+rVV10 single point in our DFT code, with a search for lower electronic states, 10 runs (72 to 74 atoms): 100 to 313 s each on 16 vCPUs (AMD EPYC, AMD EPYC 9755, Intel Xeon, Intel Xeon Platinum 8488C).", "r²SCAN+rVV10 relaxation of a molecule in our DFT code, with the learned potential PET-MAD choosing the steps (2 atoms): 9 s on 8 vCPUs (AMD EPYC).", "r²SCAN+rVV10 single point of a molecule in our DFT code, with a search for lower electronic states (2 atoms): 12 s on 8 vCPUs (AMD EPYC).", "relaxations with the learned potential PET-MAD and D3(BJ) (74 atoms): 111 s on 8 vCPUs (AMD EPYC).", "search for the step's paths with the learned potential PET-MAD and D3(BJ) (74 atoms): 3,451 s on 16 vCPUs (AMD EPYC).", "starts for a second search with the learned potential PET-MAD and D3(BJ) (74 atoms): 298 s on 8 vCPUs (AMD EPYC).", "searches for saddles and their ends with a learned potential, and not DFT (74 atoms): 91 s on one shared H100.", "r²SCAN+rVV10 search for saddles and their ends in our DFT code, with the learned potential PET-MAD choosing the steps (74 atoms): 494 s on 16 vCPUs (Intel Xeon).", "first guesses at the step's saddles with the learned potential PET-MAD and D3(BJ) (74 atoms): 269 s on 16 vCPUs (AMD EPYC).", "relaxations with a learned potential, and not DFT (74 atoms): 16 s on one shared H100.", "checks of the proposed structures with the learned potential PET-MAD and D3(BJ) (74 atoms): 19 s on 8 vCPUs (Intel Xeon).", "rev-vdW-DF2 single point in our DFT code, with a search for lower electronic states, 2 runs (74 atoms): 82 to 172 s each on 16 vCPUs (AMD EPYC, AMD EPYC 9755).", "RPBE single point in our DFT code, with a search for lower electronic states, 2 runs (74 atoms): 69 to 98 s each on 16 vCPUs (AMD EPYC, Intel Xeon).", "HSE06-D3(BJ) single point in our DFT code, with a search for lower electronic states, 2 runs (74 atoms): 922 to 1,200 s each on 16 vCPUs (AMD EPYC 9755, Intel Xeon).", "rev-vdW-DF2 single points on 2 structures in our DFT code, with a search for lower electronic states (74 atoms): 301 s on 16 vCPUs (Intel Xeon).", "RPBE single points on 2 structures in our DFT code, with a search for lower electronic states (74 atoms): 134 s on 16 vCPUs (AMD EPYC).", "HSE06-D3(BJ) single points on 2 structures in our DFT code, with a search for lower electronic states (74 atoms): 1,153 s on 16 vCPUs (Intel Xeon).", "r²SCAN+rVV10 force constants by finite differences in our DFT code, 3 runs (74 atoms): 887 to 905 s each on 16 vCPUs (AMD EPYC 9755)."]}